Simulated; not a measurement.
{"formula": "CaGa2O4", "space_group": "Pnma", "property": "surface energy and band edges", "of": {"face": "(1 0 1)", "termination": "O (out of GaO), with O at 0.37 Å, Ga (out of GaO) at 0.62 Å and Ca at 1.01 Å beneath it as cut"}, "method": {"name": "r²SCAN on a slab, with HSE06 for the band edges that are marked so", "program": "dft", "known_error": "In our tests on ten faces, ionisation energies were on average 0.4 eV off in HSE06 and 0.8 in r²SCAN, and up to 1.1 and 1.7 too low (MgO), and seven faces' affinities 0.3 and 0.4 eV off on average, and up to 0.9 and 1.2; the surface energy is untested."}, "notes": ["The band edges are the crystal's own, and leave out the face's states in the gap.", "The cut isn't flat, but goes round some atoms.", "The cut breaks 19.2 Ga–O (1.95 to 2.04 Å) and 4.8 Ca–O (2.50 Å) bonds per nm², for the two new faces together.", "The slab is bare and stoichiometric. A learned potential (PET-OMat) chose its cut and starting positions, from which r²SCAN relaxed it, with its middle held. A reconstruction may have been missed.", "The remaining notes are on the crystal's structure and ground state.", "A real form can lie above another if it is made at high pressure or temperature. DFT can also misrank two forms, as r²SCAN puts rutile above anatase, and hcp Co above bcc.", "The gap in r²SCAN is typically 20 to 30% too narrow, by our tests."], "caution": "Some of these results are doubtful; see the notes after them.", "structure": {"cell": {"a": 9.115, "b": 2.984, "c": 10.565}, "sites": [["Ca", "4c", 0.2426, 0.25, 0.1547], ["Ga", "4c", 0.0645, 0.25, 0.3885], ["Ga", "4c", 0.0821, 0.25, 0.8959], ["O", "4c", 0.0818, 0.25, 0.5721], ["O", "4c", 0.2958, 0.25, 0.8394], ["O", "4c", 0.3824, 0.25, 0.5222], ["O", "4c", 0.4732, 0.25, 0.2836]], "relaxed_in": "r²SCAN", "starting_structure": "a calculated one from the Materials Project", "slab": {"atoms": 84, "thickness_A": 20.7, "surface_cell": {"a": 2.98, "b": 13.95, "gamma": 90.0}}}, "values": {"surface_energy_J_per_m2": 1.39, "ionisation_energy_eV": 7.65, "electron_affinity_eV": 3.59, "ionisation_energy_hse06_eV": 8.37, "electron_affinity_hse06_eV": 3.29, "gap_at_face_eV": 2.44, "filled_surface_states_above_valence_top_eV": 1.13, "empty_surface_states_below_conduction_bottom_eV": 0.49, "tensile_surface_stress_averaged_over_directions_N_per_m": 1.3, "outer_atoms_move_out_from_slab_middle_A": {"O": -0.18}}, "ground_state": {"method": "r²SCAN", "program": "dft", "energy_above_hull_meV_per_atom": 8, "magnetic_order": "none"}, "notes_on_the_results": {"notes": ["The surface stress isn't converged with thickness: a thinner slab gives 1.1 N/m.", "The remaining notes are on the crystal's structure and ground state.", "The crystal lies 8 meV per atom above another structure of this formula, a measured one (COD 2002270) in space group Pna2_1."]}, "run_times": {"this_property": ["The learned potential PET-OMat, first guess at the structure, which DFT may not use (28 atoms): 13 s on 4 vCPUs (Intel Xeon).", "The learned potential PET-OMat, screening and relaxations of candidate slabs, 3 runs (at most 128 atoms): from 1.9 min (1 face) to 8.1 min (13 faces) on 16 vCPUs, summing to 13 min.", "r²SCAN relaxation in a fixed cell (56 atoms, 6 k-points, cell with vacuum, 5 steps): 41 s on 4 vCPUs (AMD EPYC 9R45).", "r²SCAN single point, 4 runs: from 13 s (28 atoms, 56 k-points) to 66 s (56 atoms, 12 k-points, cell with vacuum) on 4 vCPUs, summing to 2.0 min.", "r²SCAN relaxation in a fixed cell, 5 runs (cell with vacuum): from 28 s (56 atoms, 12 k-points, 5 steps) to 62 s (84 atoms, 12 k-points, 6 steps) on 16 vCPUs (AMD EPYC), summing to 3.9 min.", "r²SCAN single point, 6 runs (cell with vacuum): from 16 s (56 atoms, 6 k-points) to 52 s (112 atoms, 12 k-points) on 16 vCPUs (AMD EPYC), summing to 3.1 min.", "r²SCAN single point, 2 runs (56 atoms, cell with vacuum): 28 s (5 k-points) and 50 s (10 k-points) on 4 vCPUs (AMD EPYC).", "r²SCAN single point with band energies, 3 runs (cell with vacuum): from 95 s (84 atoms, 14 k-points, bands at 27 k-points) to 2.3 min (112 atoms, 12 k-points, bands at 22 k-points) on 16 vCPUs (AMD EPYC), summing to 5.7 min.", "r²SCAN single point with band energies (28 atoms, 24 k-points, bands at 1 k-point): 13 s on 4 vCPUs (Intel Xeon).", "HSE06 single point with band energies (28 atoms, 24 k-points, bands at 2 k-points): 31 s on 16 vCPUs (AMD EPYC).", "HSE06 single point, 3 runs (56 atoms, cell with vacuum): from 55 s (5 k-points) to 1.9 min (10 k-points) on 16 vCPUs (AMD EPYC), summing to 4.1 min.", "Together these used 8.3 vCPU-hours.", "These runs were for 3 cuts of its faces together."]}}